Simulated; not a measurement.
{"formula": "Ca2PdCu", "space_group": "P2_1/m", "property": "surface energy and work function", "of": {"face": "(0 0 1)", "termination": "Ca, with Pd at 1.14 Å beneath it as cut"}, "method": {"name": "r²SCAN on a slab", "program": "dft", "known_error": "In our r²SCAN tests, work functions were 0.2 eV too low on average and up to 0.7 (37 faces of 16 crystals), and five elements' mean surface energies within 21% of measurement; compounds' are untested."}, "notes": ["The surface stress is rough: in our test on one face of a metal, it went from 0.8 to 1.9 N/m with the mesh and the thickness.", "The cut breaks 16.3 Ca–Ca (3.74 Å), 16.3 Ca–Pd (3.06 Å) and 8.1 Ca–Cu (3.03 Å) bonds per nm², for the two new faces together.", "The slab is bare and stoichiometric. A learned potential (PET-OMat) chose its cut and starting positions, from which r²SCAN relaxed it. A reconstruction may have been missed, and no other thickness was tried."], "values": {"surface_energy_J_per_m2": 0.94, "work_function_eV": 2.46, "tensile_surface_stress_averaged_over_directions_N_per_m": 0.9, "outer_atoms_move_out_from_slab_middle_A": {"Ca": -0.22}}, "structure": {"cell": {"a": 5.776, "b": 4.26, "c": 8.164, "beta": 110.72}, "sites": [["Ca", "2e", 0.2151, 0.25, 0.4311], ["Ca", "2e", 0.2205, 0.25, 0.9279], ["Pd", "2e", 0.6291, 0.25, 0.2822], ["Cu", "2e", 0.633, 0.25, 0.783]], "relaxed_in": "r²SCAN", "starting_structure": "a calculated one from the Open Quantum Materials Database", "slab": {"atoms": 16, "thickness_A": 15.3, "surface_cell": {"a": 4.26, "b": 5.78, "gamma": 90.0}}}, "ground_state": {"method": "r²SCAN", "program": "dft", "energy_above_hull_meV_per_atom": 8, "magnetic_order": "none"}, "notes_on_the_results": {"notes": ["Another cut of this face gives 0.86 J/m²."]}, "run_times": {"this_property": ["The learned potential PET-OMat, first guess at the structure, which DFT may not use (8 atoms): 8 s on 4 vCPUs (AMD EPYC).", "The learned potential PET-OMat, screening and relaxations of candidate slabs, 3 runs (at most 112 atoms): from 26 s (1 face) to 2.2 min (14 faces) on 16 vCPUs (AMD EPYC), summing to 3.2 min.", "r²SCAN relaxation in a fixed cell, 4 runs (cell with vacuum): from 17 s to 25 s (both of those: 16 atoms, 63 k-points, 4 steps) on 16 vCPUs (AMD EPYC), summing to 86 s.", "r²SCAN single point, 7 runs: from 15 s (16 atoms, 130 k-points, cell with vacuum) to 66 s (24 atoms, 91 k-points, cell with vacuum) on 16 vCPUs, summing to 4.1 min.", "Together these used 2.3 vCPU-hours.", "These runs were for 4 cuts of its faces together."]}}